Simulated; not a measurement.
{"formula": "C2H10N2OS3W", "space_group": "P2_1/c", "property": "relaxed structure and formation energy", "method": {"name": "r²SCAN+rVV10", "program": "dft", "known_error": "On molecular and organic crystals with hydrogen in our tests, none with a Hubbard U, it put 14 formation energies 0.1 eV per atom below their measured enthalpies, and made volumes 5% too small, on average. Its competing phases and elements may have used any of our builds. Put on one zero, their energies agreed within 0.13 meV per atom in nine of ten, but about one magnetic run in fifty ended in another state."}, "notes": ["The values with spin–orbit coupling rest on a further run, with no atom moved. All the others leave it out.", "The hull is built from a list of measured and predicted phases of these elements, in the same method. Most of those were relaxed by a learned potential and then loosely by DFT, which in a few left the potential's cell as it was.", "In our tests the cohesive energies of 22 transition metals missed by 0.4 eV per atom on average, and a compound carries its elements' errors in proportion.", "The formation energy leaves out zero-point energy, which matters with so much hydrogen, and in our tests those of compounds rich in N–H bonds lay 0.06 to 0.19 eV per atom below their measured enthalpies.", "The cohesive energy is relative to free atoms, and not to free molecules.", "An organic compound can lie far above the hull and still keep, since its bonds change only over high barriers.", "The groups are judged by their atoms' distances, and leave out bonds to metals.", "A label such as N1 counts that element's sites, in the structure's order.", "Our list of phases has no other structure of this formula, so none was compared.", "In a crystal of molecules, the gap in r²SCAN+rVV10 was typically 35 to 45% narrower than by G₀W₀ in our tests."], "structure": {"cell": {"a": 8.81, "b": 10.56, "c": 12.646, "beta": 132.93}, "sites": [["N", "4e", 0.1519, 0.0874, 0.2329], ["N", "4e", 0.2108, 0.659, 0.2814], ["H", "4e", -0.0006, 0.2098, 0.7554], ["H", "4e", 0.006, 0.0581, 0.1395], ["H", "4e", 0.0447, 0.2449, 0.4101], ["H", "4e", 0.138, 0.0231, 0.3839], ["H", "4e", 0.19, 0.1685, 0.2093], ["H", "4e", 0.2186, 0.5854, 0.2314], ["H", "4e", 0.2549, 0.0152, 0.2615], ["H", "4e", 0.2664, 0.6248, 0.3787], ["H", "4e", 0.3071, 0.7323, 0.3023], ["H", "4e", 0.316, 0.1465, 0.4445], ["W", "4e", 0.4604, 0.6279, 0.6918], ["C", "4e", 0.003, 0.2105, 0.3121], ["C", "4e", 0.1602, 0.1126, 0.3528], ["O", "4e", 0.3873, 0.6227, 0.792], ["S", "4e", 0.1987, 0.1191, 0.6588], ["S", "4e", 0.3144, 0.034, 0.0402], ["S", "4e", 0.3492, 0.6948, 0.0714]], "relaxed_in": "r²SCAN+rVV10", "before_relaxation": {"source": "a measured one from the Crystallography Open Database", "space_group": "P2_1/c", "cell": {"a": 8.819, "b": 10.792, "c": 12.803, "beta": 132.9}, "sites": [["N", "4e", 0.1546, 0.093, 0.2332], ["N", "4e", 0.2107, 0.6613, 0.2825], ["H", "4e", 0.0194, 0.2249, 0.778], ["H", "4e", 0.0289, 0.0702, 0.1534], ["H", "4e", 0.0491, 0.2282, 0.4068], ["H", "4e", 0.1205, 0.0262, 0.3634], ["H", "4e", 0.187, 0.1655, 0.2195], ["H", "4e", 0.2234, 0.5981, 0.2443], ["H", "4e", 0.2465, 0.0361, 0.2568], ["H", "4e", 0.2488, 0.6373, 0.3641], ["H", "4e", 0.2912, 0.7235, 0.2994], ["H", "4e", 0.2959, 0.1261, 0.4372], ["W", "4e", 0.4543, 0.6241, 0.6886], ["C", "4e", 0.0086, 0.2031, 0.318], ["C", "4e", 0.157, 0.1052, 0.3494], ["O", "4e", 0.3889, 0.6187, 0.7927], ["S", "4e", 0.2068, 0.116, 0.669], ["S", "4e", 0.3092, 0.0344, 0.0405], ["S", "4e", 0.3387, 0.7028, 0.069]]}}, "values": {"formation_energy_eV_per_atom": -0.475, "energy_above_hull_meV_per_atom": 56, "cohesive_energy_eV_per_atom": 4.1, "band_gap_eV": 2.81, "gap_is_direct": false, "least_direct_gap_eV": 2.84, "density_g_per_cm3": 2.76, "volume_Å3_per_atom": 11.33, "magnetic_order": "none", "formation_energy_with_spin_orbit_eV_per_atom": -0.472, "band_gap_with_spin_orbit_eV": 2.78, "least_direct_gap_with_spin_orbit_eV": 2.81, "covalent_groups_of_non_metals_per_formula_unit": {"C2H10N2": 1}, "dimensions_of_bonding": 0, "is_polar": false, "nearest_neighbours_Å": {"N–H": 1.03, "H–C": 1.09, "H–O": 1.73, "W–O": 1.77, "W–S": 2.18}, "neighbours": {"N1 and N2": "3 H at 1.03 to 1.04 Å and 1 C at 1.49 Å", "H1, H3, H4 and H10": "1 C at 1.09 Å", "H2, H5, H6 and H8": "1 N at 1.03 to 1.04 Å, facing 1 S at 2.31 to 2.45 Å (N–H···S 155 to 169°)", "H7 and H9": "1 N at 1.04 Å, facing 1 O at 1.73 to 1.74 Å (N–H···O 161 to 170°)", "W": "1 O at 1.77 Å and 3 S (1 at 2.18 and 2 at 2.21 Å) [WOS₃ tetrahedron]", "C1 and C2": "2 H at 1.09 Å (108 to 109° apart), 1 N at 1.49 Å and 1 C at 1.51 Å (N–C–C 112 to 113°)", "O": "2 H at 1.73 and 1.74 Å (bonded to other atoms) and 1 W at 1.77 Å", "S1, S2 and S3": "1 W at 2.18 to 2.21 Å"}, "lowest_mixture_of_other_formulas": [{"formula": "(NH4)2S", "space_group": "Fm-3m", "share_of_atoms": 0.579, "formation_energy_eV_per_atom": -0.377, "structure_is_from": "OQMD"}, {"formula": "H2O", "space_group": "R-3", "share_of_atoms": 0.158, "formation_energy_eV_per_atom": -1.067, "structure_is_from": "the Materials Project"}, {"formula": "WS2", "space_group": "P6_3/mmc", "share_of_atoms": 0.158, "formation_energy_eV_per_atom": -0.916, "structure_is_from": "the Materials Project"}, {"formula": "C", "share_of_atoms": 0.105}], "energy_above_that_mixture_meV_per_atom": 56}, "measured": ["Measured at an unlisted temperature: a = 8.819 Å, b = 10.792 Å, c = 12.803 Å and β = 132.90° (Srinivasan et al., Acta Crystallographica C, 2007; COD 2015820). The relaxed volume is 3.5% smaller. In the measured cell, the relaxed fractional coordinates put every atom but H within 0.12 Å of its measured place, and every H within 0.27 Å. A measured place of H is often rough, above all where it was found with X-rays, which hardly see H and put it too near the atom that it is bonded to.", "Measured: volume 11.75 Å³/atom (293 K, diffraction)."], "notes_on_the_results": {"notes": ["DFT reaches this structure both by itself and after a learned potential has taken the relaxation's first steps. No distortion of lower symmetry was looked for, except any that an order of spins or orbitals brings, so the crystal may be unstable against one.", "The strongest bonds, judged by their lengths, form separate C₂H₁₀N₂ and WOS₃ groups, and the shortest contact between those is H–O at 1.73 Å. Between atoms other than H it is N–O at 2.73 Å.", "The formation energy is relative to N₂ molecules, H₂ molecules, bcc W, graphite, O₂ molecules and orthorhombic S₈.", "The relaxed crystal is itself among the listed phases, and the Materials Project or the COD lists a sample in its space group.", "No moments survive from a start with parallel spins.", "The band gap is indirect, from the zone-boundary point k = (0.5, 0, 0) to a point near k = (0.43, 0, −0.59). At their nearest, the two edges' k-points lie 0.24 Å⁻¹ apart. The least direct gap lies at a point near k = (0.37, 0, −0.66). Here k is in the reciprocal axes of the conventional cell."]}, "run_times": {"relaxation_and_ground_state": ["The learned potential PET-MAD, first guess at the structure, which DFT may not use (76 atoms): 38 s on 4 vCPUs (AMD EPYC).", "r²SCAN+rVV10 single point, 3 runs (76 atoms): from 24 s (8 k-points) to 57 s (16 k-points, spin-polarised) on 16 vCPUs (Intel Xeon), summing to 1.9 min.", "r²SCAN+rVV10 relaxation, 3 runs (76 atoms): from 28 s (8 k-points, 9 steps) to 46 s (16 k-points, 10 steps) on 16 vCPUs (Intel Xeon), summing to 1.9 min.", "r²SCAN+rVV10 single point with band energies, 3 runs (76 atoms, 16 k-points): from 18 s (bands at 25 k-points) to 63 s (bands at 61 k-points) on 16 vCPUs, summing to 2.1 min.", "r²SCAN+rVV10+SOC single point with band energies (76 atoms, 8 k-points, bands at 15 k-points): 56 s on 16 vCPUs (Intel Xeon).", "Together these used 1.9 vCPU-hours."]}}